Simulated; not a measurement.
{"material": "amorphous In₃₄Sn₃₄Zn₃₂ oxide", "nominal_atomic_percent": {"In": 13.55, "O": 60.16, "Sn": 13.55, "Zn": 12.75}, "how_its_cells_were_made": "The learned potential PET-MAD-S 1.6 cooled 6 melts of about 102 atoms (starting temperature 3300 to 3900 K) at 72 to 240 K/ps, with its pressure corrected to DFT's, to 45% of their starting temperature, and then to 300 K in a few ps. VASP, in r²SCAN+rVV10 without spin, then relaxed each glass's atoms and volume at 0 K. Springs kept the hot anions from pairing. So fast a quench leaves more disorder than a real glass has, and the composition may really crystallise or unmix.", "cell": "Number 6 of 6. One cell's values scatter about the glass's.", "atoms_in_the_cell": {"In": 14, "O": 62, "Sn": 14, "Zn": 13}, "structure": {"method": "A learned potential's quench, last relaxed in r²SCAN+rVV10 by our DFT code.", "cubic_cell_side_angstrom": 10.833, "positions_angstrom": {"In": [[10.02, 7.02, 8.27], [10.39, 5.01, 4.63], [2.17, 3.02, 2.83], [1.21, 10.42, 2.67], [4.34, 10.82, 1.12], [8.26, 9.84, 6.51], [7.49, 2.0, 0.61], [4.77, 4.32, 1.3], [4.88, 2.0, 3.79], [10.02, 6.46, 1.51], [4.35, 4.63, 8.19], [6.88, 7.75, 1.44], [0.46, 10.0, 7.81], [5.63, 9.27, 3.79]], "O": [[5.89, 9.54, 1.8], [3.58, 4.08, 10.19], [3.86, 8.13, 7.96], [6.75, 8.89, 7.63], [7.51, 0.82, 7.45], [2.86, 4.9, 2.01], [3.0, 0.71, 10.13], [8.33, 4.47, 4.81], [10.03, 5.51, 6.65], [5.47, 6.34, 0.58], [7.47, 9.92, 4.52], [9.3, 2.97, 7.0], [2.36, 10.62, 7.06], [0.22, 10.02, 0.54], [7.11, 6.38, 6.17], [9.51, 9.08, 8.51], [6.29, 3.74, 10.76], [3.97, 2.26, 1.86], [4.3, 1.11, 5.71], [5.14, 0.18, 8.11], [4.09, 2.61, 7.86], [1.07, 1.62, 1.67], [3.26, 3.46, 4.61], [4.7, 9.31, 10.16], [5.77, 0.98, 10.62], [0.13, 0.97, 9.0], [2.53, 6.86, 10.28], [1.37, 6.2, 4.64], [0.19, 4.62, 0.97], [8.83, 2.84, 9.94], [0.96, 7.53, 1.99], [0.8, 7.97, 6.94], [4.07, 10.77, 3.43], [0.39, 5.3, 9.14], [10.38, 7.6, 10.49], [6.76, 1.38, 2.69], [2.5, 5.24, 7.4], [0.25, 3.26, 3.82], [8.7, 8.88, 1.79], [9.77, 6.76, 3.64], [2.66, 9.58, 1.4], [1.06, 2.75, 6.56], [10.37, 9.83, 3.78], [9.3, 8.17, 5.83], [8.55, 3.47, 1.95], [7.38, 8.54, 10.29], [6.47, 7.26, 3.52], [1.6, 0.87, 4.46], [5.57, 6.26, 8.74], [9.09, 1.5, 4.18], [6.41, 2.48, 5.2], [1.97, 8.94, 4.3], [4.61, 5.95, 5.87], [6.45, 3.73, 7.66], [9.12, 0.79, 1.41], [5.88, 4.12, 3.16], [8.41, 5.57, 8.77], [8.25, 0.19, 9.83], [4.65, 8.91, 5.54], [8.12, 6.11, 0.81], [10.02, 0.29, 6.56], [1.75, 9.17, 9.24]], "Sn": [[5.47, 7.5, 6.9], [8.09, 4.65, 6.89], [9.24, 9.39, 10.66], [3.13, 10.31, 5.22], [7.65, 2.97, 3.66], [3.46, 10.09, 8.71], [6.94, 5.51, 10.14], [5.81, 1.83, 6.99], [8.61, 10.6, 3.02], [1.46, 8.39, 0.24], [0.23, 8.09, 4.86], [6.46, 10.11, 9.36], [9.16, 1.57, 8.43], [10.73, 1.74, 5.3]], "Zn": [[9.94, 4.32, 10.18], [10.21, 2.56, 1.89], [2.22, 7.1, 8.03], [5.86, 5.56, 4.43], [2.87, 2.35, 6.28], [2.88, 5.22, 5.46], [8.08, 7.25, 4.62], [4.21, 2.21, 9.92], [0.66, 4.3, 7.56], [1.1, 0.88, 10.66], [4.41, 7.37, 10.08], [2.12, 6.37, 2.86], [1.88, 5.03, 10.73]]}}, "density": {"method": "The volume that VASP's r²SCAN+rVV10 gave after the learned potential's quench.", "known_error": "It was 4% from the measured density (root mean square) in 45 oxide glasses and dense films.", "g_per_cm3": 6.68}, "thermal_conductivity": {"method": "Calculated by the harmonic theory of Allen and Feldman, in r²SCAN+rVV10 without spin, by our plane-wave PAW DFT code. That relaxed the cell's atoms again at its volume, to 0.003 eV/Å, and found its force constants by perturbation theory, at 500 eV and Γ. They were interpolated to 4×4×4 wavevectors, with the long-ranged forces of the Born charges. A mode's diffusivity sums its couplings to the others by the heat flux, and we gave that sum's delta function a Gaussian's standard deviation of 0.99 meV, which is four spacings of the lower half of the modes. The modes have Bose–Einstein statistics, and the structure is frozen at every temperature. Anharmonicity, the long free paths of sound waves, any electrons' heat and a film's interfaces are left out.", "known_error": "It usually reads low, and it failed its check on films. For about 55 bulk oxide glasses at room temperature, it gave a median 0.8 of the measured value, and 0.65 to 1.1 for eight in ten. About a quarter of those were measured as diffusivities, which we multiplied by our own heat capacities. For 19 oxide and nitride films the median was 0.8 too, but that range was 0.5 to 1.6, and it predicted the changes between one laboratory's films no better than assuming none. In–Zn and In–Ga–Zn oxides read 0.45 to 0.75, and no oxide of Hf or Zr could be checked. Other temperatures are nearly unchecked, and the cold values can be much lower still, as Si₃N₄'s was at 100 K.", "at_300_k_w_per_m_k": 0.857, "along_x_y_and_z_at_300_k_w_per_m_k": [0.954, 0.75, 0.867], "by_temperature_w_per_m_k": {"100 K": 0.476, "150 K": 0.63, "200 K": 0.736, "250 K": 0.808, "300 K": 0.857, "400 K": 0.916, "500 K": 0.948, "600 K": 0.967}}, "dielectric_response": {"method": "Perturbation theory in r²SCAN+rVV10 by our DFT code, on a shifted 2×2×2 mesh, with the ions' part from the harmonic modes at Γ. One soft mode can dominate that part in a cell.", "known_error": "These weren't themselves checked against measurements. In 356 oxide cells both constants were a median 2% above those of a method in VASP, whose static constant erred by about 25% against measured oxides. That one was 1.6 to 1.8 times too high for five of nine films with much La or Zr, and only 0.4 to 0.6 of the four highest measured constants, those of Nb₂O₅, SrTa₂O₆, LaLuO₃ and a bismuth borate.", "electronic_dielectric_constant": 4.47, "static_dielectric_constant": 20.2, "mean_born_charges_e": {"In": 3.32, "O": -2.13, "Sn": 4.12, "Zn": 2.16}}, "notes_on_the_results": {"remarks": ["1 of the 6 melts showed Bragg peaks at first, and ended amorphous only when cooled again, faster."]}, "run_times": ["r²SCAN+rVV10 relaxation, perturbation theory with a field and Allen–Feldman sums in our DFT code (103 atoms): 801 s on 16 vCPUs (Intel Xeon)."]}